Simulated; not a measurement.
{"what": "The passage of one HF molecule from the gas through monolayer 1H-MoS₂ with a vacancy of one Mo and three of its S neighbours (cut from the upper face).", "series": ["Gases through monolayer 1H-MoS₂ with a vacancy of one Mo and three of its S neighbours (cut from the upper face) (the gas changes)", "HF through openings in monolayer 1H-MoS₂ (the opening changes)"], "method": "Plane-wave PAW DFT in VASP 6.6.1, with Gaussian smearing of 0.01 eV, and a correction of the energy for the cell's dipole. Structures, and every value that names no other method, are from r²SCAN+rVV10 on Γ alone, at its own lattice constant. Structures, paths and vibrations are on quicker settings (450 eV, coarser grids and softer datasets), and the values under energies are single points at 500 eV. At each minimum and top the next lower total moment was tried too. So was the next higher, if the free guest and the empty sheet have that much, if moments were opposed, or if the gap for turning a spin was under 1.2 eV. Where a low-lying state had two or more unpaired electrons on separate atoms, one start with those opposed was tried as well. The values of HSE06+D3(BJ), rev-vdW-DF2, RPBE+D3(0) are single points at those structures, from r²SCAN+rVV10's lowest spin state and any of another total within 0.4 eV, and not their own minima or saddles. D3 is added by the library dftd3, with no three-body term. Each value under energies includes the change that r²SCAN+rVV10 gave on a shifted 2×2 k-mesh. The periodic cell is neutral, with one guest, and the sheet free-standing, with no substrate or field. Spin is collinear, with no spin–orbit coupling. Energies are static, with no zero-point or thermal terms, except where they say so.", "search": "The learned potential PET-MAD-S 1.6 proposed the structures. It relaxed the gas from 36 random places and turns within the sheet, each at a fixed height and within 2.0 Å of the defect's middle, and from ten above it. From 4 of the lowest of those in which the gas and the sheet stayed whole, it pulled the gas out to both sides, which gave no whole way through. For its well, r²SCAN+rVV10 also relaxed the gas from just over that middle, in two turns. Minima were relaxed in r²SCAN+rVV10 with every atom free and the cell fixed. No way was tried on which the gas comes out in pieces or changes atoms with the sheet, and reactions weren't searched for, so a lower route or minimum may exist.", "lab_check": "This kind missed four of its five marks against measurements, in r²SCAN+rVV10, one of them only for want of two rates. The barriers out of bilayer silica's cage for Ar, Kr and Xe are 1% under, 11% over and 22% over those that we infer from release temperatures on Ru (Zhong et al., Adv. Funct. Mater. 29, 1806583), so their rise from Ar to Xe is 57% too steep. Ten wells on graphene are 19% deeper in all than values scaled from graphite's, and neon's twice as deep. Three wells' heights are within 4%. Of twelve measured limits on rates through perfect sheets, ten are met, and for two we have no rate. We found no measured barrier for a known vacancy, boundary or hole, so those are unchecked.", "known_errors": "The search can miss a lower path or minimum. Eight random cases were searched again, harder and from another seed: seven gave the same within 2 meV, and one a top 16% higher. In cells 1.8 times as large, three cases on graphene and h-BN had tops and wells within 7%. The other functionals are at the main one's lattice constant, so part of their spread is strain. In graphene and h-BN, RPBE gains about 0.8 eV for each Å by which the sheet's bonds lengthen in all, which can be most of a low barrier, and rev-vdW-DF2 a third of that. On the chalcogenides that turns the relaxations' noise into up to 0.01 eV, or all of helium's well. ", "definitions": "Energies count from the free, relaxed gas and the empty sheet, unless they say otherwise. The path runs from above the sheet to below it. A height is that of the gas's centre of mass over the sheet's middle plane, as that lies about the opening. A well is a minimum in which the gas is whole, and none of its atoms lies within 1.2 times their covalent radii's sum of one of the sheet's. A minimum that fails that test counts as bonded, but for a noble gas's. The energy that is simply called the well's is that of the lowest before the path's first hump, or where the faces are alike, of any deeper one after its last, whose mirror image would come first. One within the opening is any between the first and last humps, and can lie outside the sheet. The contacts are the shortest, and the tightest for the atoms' covalent radii, and needn't be whole shells. An element's widening is the mean move, away from the gas and within the sheet's plane, of its atom that is nearest to the gas and any up to 0.3 Å further. A tilt is the angle of the line from its F to its H from the upward normal.", "empty_sheet": {"cell": "Mo26S51", "lattice_constant_A": 3.176, "faces_are_alike": false, "widest_straight_channel_radius_to_the_nuclei_A": 1.73, "cell_moment_muB": 0, "gap_between_the_cells_levels_at_Γ_eV": {"r²SCAN+rVV10": 0.98, "HSE06+D3(BJ)": 1.43}, "about": "It was relaxed from the lowest form that an earlier search, in our DFT code, had found from starts near the plain cut. One whose atoms have hopped to other sites could be lower.", "largest_move_as_the_opening_relaxed_A": 2.44, "rebuilt": "The form that is used here has moved one S from a height of -1.6 to 0.8 Å."}, "free_gas": {"bonds_A": ["F–H 0.928"], "moment_muB": 0}, "outcome": "There is no barrier to give, as the learned potential found no way on which the gas came through whole and left the sheet's atoms in their places. DFT didn't test that. The search met a minimum in which the gas has broken, 0.57 eV under the free gas in r²SCAN+rVV10, which includes any change in the sheet's own form. The barrier to that wasn't calculated.", "energies": {"well_over_the_free_gas_eV": {"r²SCAN+rVV10": -0.23, "HSE06+D3(BJ)": -0.192, "rev-vdW-DF2": -0.159, "RPBE+D3(0)": -0.146}, "bonded_minimum_over_the_free_gas_eV": {"r²SCAN+rVV10": -0.57, "HSE06+D3(BJ)": -0.27, "rev-vdW-DF2": -0.41, "RPBE+D3(0)": -0.13}}, "agreement": {"well_over_the_free_gas": "The 4 functionals span 0.084 eV (37% of r²SCAN+rVV10's value), and agree on the sign."}, "well": {"height_A": 2.72, "from_the_axis_A": 1.84, "tilt_degrees": 83, "own_bonds_A": ["F–H 0.937"], "closest_contacts_A": ["H to S 2.50", "F to Mo 3.40", "H to Mo 3.20", "F to Mo 3.57"], "bader_charge_e": -0.04, "largest_move_of_a_sheet_atom_A": 0.02, "cell_moment_muB": 0, "gap_between_the_cells_levels_at_Γ_eV": {"r²SCAN+rVV10": 0.98, "HSE06+D3(BJ)": 1.43}}, "bonded_minimum": {"height_A": -1.5, "from_the_axis_A": 1.97, "tilt_degrees": 95, "own_bonds_A": ["F–H 2.398"], "closest_contacts_A": ["H to S 1.37", "F to Mo 2.13", "F to Mo 2.15"], "bader_charge_e": -0.61, "largest_move_of_a_sheet_atom_A": 0.74, "cell_moment_muB": 0, "largest_opposed_moments_in_the_atoms'_spheres_muB": {"r²SCAN+rVV10": [0.17, -0.34], "HSE06+D3(BJ)": [0.32, -0.54]}, "gap_between_the_cells_levels_at_Γ_eV": {"r²SCAN+rVV10": 0.44, "HSE06+D3(BJ)": 0.93}}, "structures": {"about": "Cartesian positions in Å, from r²SCAN+rVV10, of the guest and then of 24 of the sheet's atoms about its way.", "cell": [[14.29, 8.25, 0.0], [-14.29, 8.25, 0.0], [0.0, 0.0, 17.0]], "empty": ["Mo 3.17 0.05 -0.02", "S 4.70 -0.86 1.54", "S 4.72 -0.91 -1.57", "S -3.02 1.74 1.44", "S -3.20 1.85 -1.70", "S 1.17 -0.68 0.84", "Mo -1.60 2.76 -0.20", "S 0.07 1.60 -1.21", "S -1.56 4.50 1.46", "S -1.61 4.60 -1.67", "Mo 1.65 2.79 -0.08", "S 3.13 1.86 1.54", "S 3.20 1.81 -1.62", "Mo 0.01 5.46 -0.07", "S 1.57 4.57 1.51", "S 1.64 4.57 -1.63", "Mo 4.78 2.76 -0.03", "Mo -1.59 -2.82 -0.08", "S -0.04 -3.64 1.54", "S 0.04 -3.68 -1.62", "Mo 1.54 -2.77 -0.02", "S -4.68 -0.89 1.46", "Mo -3.19 0.00 -0.20", "S -1.35 -0.86 -1.21"], "well": ["F 0.11 1.83 2.80", "H 1.04 1.80 2.91", "Mo 3.17 0.05 -0.02", "S 4.71 -0.86 1.54", "S 4.72 -0.91 -1.58", "S -3.04 1.75 1.45", "S -3.20 1.85 -1.69", "S 1.17 -0.68 0.82", "Mo -1.61 2.76 -0.18", "S 0.07 1.60 -1.20", "S -1.57 4.50 1.46", "S -1.62 4.60 -1.66", "Mo 1.65 2.79 -0.08", "S 3.14 1.85 1.55", "S 3.20 1.81 -1.61", "Mo 0.01 5.46 -0.07", "S 1.57 4.57 1.51", "S 1.64 4.57 -1.62", "Mo 4.78 2.76 -0.02", "Mo -1.59 -2.82 -0.08", "S -0.04 -3.65 1.53", "S 0.03 -3.68 -1.62", "Mo 1.54 -2.77 -0.03", "S -4.68 -0.89 1.47", "Mo -3.20 0.01 -0.19", "S -1.35 -0.85 -1.20"], "bonded_minimum": ["F 1.81 -1.04 -1.39", "H -0.49 -0.42 -1.61", "Mo 3.12 0.01 -0.04", "S 4.70 -0.87 1.53", "S 4.75 -0.91 -1.56", "S -3.06 1.73 1.45", "S -3.20 1.87 -1.68", "S 1.30 -0.81 1.29", "Mo -1.61 2.74 -0.13", "S 0.05 1.45 -0.94", "S -1.56 4.51 1.50", "S -1.60 4.57 -1.63", "Mo 1.65 2.77 -0.05", "S 3.14 1.81 1.54", "S 3.18 1.81 -1.61", "Mo 0.01 5.46 -0.05", "S 1.58 4.56 1.53", "S 1.63 4.56 -1.60", "Mo 4.76 2.74 -0.02", "Mo -1.62 -2.76 -0.18", "S -0.05 -3.57 1.45", "S 0.06 -3.64 -1.64", "Mo 1.60 -2.69 -0.07", "S -4.67 -0.91 1.45", "Mo -3.20 0.00 -0.21", "S -1.70 -1.01 -1.85"]}, "run_times": ["r²SCAN+rVV10 relaxations of the perfect sheet's unit in VASP, at eight lattice constants (3 atoms): 1,317 s on 8 vCPUs (AMD EPYC).", "r²SCAN+rVV10 relaxation in VASP, with any trials of other spin states, 6 runs (77 to 79 atoms): 668 to 9,487 s each on 32 vCPUs (AMD EPYC, Intel Xeon).", "r²SCAN+rVV10 relaxation in VASP, with any trials of other spin states (2 atoms): 159 s on 8 vCPUs (Intel Xeon).", "a search for resting places and paths, by the learned potential PET-MAD-S 1.6 (79 atoms): 754 s on 8 vCPUs (AMD EPYC).", "single points in VASP, with any trials of other spin states, by r²SCAN+rVV10, rev-vdW-DF2, RPBE+D3(0), 3 runs (77 to 79 atoms): 5,140 to 17,604 s each on 16 vCPUs (AMD EPYC, Intel Xeon).", "single points in VASP, with any trials of other spin states, by r²SCAN+rVV10, HSE06+D3(BJ), 3 runs (77 to 79 atoms): 2,156 to 14,788 s each on 32 vCPUs (AMD EPYC, Intel Xeon).", "the guest's vibrations by finite differences, in r²SCAN+rVV10, in VASP (2 atoms): 469 s on 8 vCPUs (AMD EPYC).", "single points in VASP, with any trials of other spin states, by r²SCAN+rVV10, rev-vdW-DF2, RPBE+D3(0) (2 atoms): 498 s on 8 vCPUs (AMD EPYC).", "single points in VASP, with any trials of other spin states, by r²SCAN+rVV10, HSE06+D3(BJ) (2 atoms): 190 s on 8 vCPUs (AMD EPYC).", "single points in VASP, with any trials of other spin states, by r²SCAN+rVV10 (2 atoms): 62 s on 8 vCPUs (AMD EPYC)."]}